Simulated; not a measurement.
{"formula": "SrP", "space_group": "P-62m", "property": "Pockels effect", "method": {"name": "r²SCAN perturbation theory for χ⁽²⁾, the Raman tensors and the Born charges, and r²SCAN+rVV10 finite displacements for the vibrations at Γ, in a clamped cell at 0 K and at low optical frequency", "program": "The DFT code, with our own scripts for combining those by Veithen, Gonze and Ghosez's formula", "known_error": "In our tests on three crystals whose gaps in r²SCAN are under 1.5 eV, CdSe's r was 0.9 times the measured one, GaAs's 1.4 times, and CuCl's had the wrong sign."}, "notes": ["r is in Voigt's notation, with x along a and z along c. Symmetry gives the entries that aren't listed, and all change sign in the inverted crystal.", "Each largest value is over all polarisations of the light and directions of the field. The field's sense, which isn't given, is the one that makes r positive, and its parts' signs follow that.", "A field E changes the refractive index n by −n³rE/2."], "caution": "The crystal's structure or ground state is in some doubt; see the notes after the results.", "values": {"largest_r_pm_per_V": 0.38, "largest_n3r_pm_per_V": 5.36, "largest_n3r_over_the_permittivity_along_the_field_pm_per_V": 0.56, "of_the_largest_r": {"light_polarised": "along a", "field": "along a", "electrons_part_pm_per_V": 0.41, "ions_part_pm_per_V": -0.03, "clamped_permittivity_along_the_field": 9.5, "vibrations_that_give_most": [{"frequency_cm-1": 113, "part_pm_per_V": -0.19, "kinetic_energy": "98% on Sr"}, {"frequency_cm-1": 215, "part_pm_per_V": 0.11, "kinetic_energy": "82% on P and 18% on Sr"}, {"frequency_cm-1": 128, "part_pm_per_V": 0.11, "kinetic_energy": "92% on Sr"}]}, "r_pm_per_V": {"r11": 0.38}, "electrons_parts_pm_per_V": {"r11": 0.41}, "ions_parts_pm_per_V": {"r11": -0.03}, "refractive_indices_for_light_polarised": {"across c": 2.41, "along c": 2.896}}, "structure": {"cell": {"a": 8.045, "c": 6.025}, "sites": [["Sr", "3f", 0.3049, 0, 0], ["Sr", "3g", 0.6399, 0, 0.5], ["P", "2e", 0, 0, 0.3133], ["P", "4h", "1/3", "2/3", 0.1919]], "relaxed_in": "r²SCAN+rVV10", "starting_structure": "a measured one from the Crystallography Open Database"}, "ground_state": {"method": "r²SCAN+rVV10", "program": "dft", "energy_above_hull_meV_per_atom": 0, "magnetic_order": "none"}, "notes_on_the_results": {"notes": ["The electrons' response keeps r²SCAN's own gap, which is about 0.8 eV on its k-mesh, though a mesh can miss the band edges. The cell is clamped, as above its acoustic resonances, so the part that a piezoelectric strain adds is left out.", "The product n³r is largest for about the same light and field as r.", "The ratio of n³r to the clamped permittivity along the field is largest for about the same light and field as r.", "The remaining notes are on the crystal's structure and ground state.", "At its size, the gap in r²SCAN+rVV10 is typically 20 to 40% too narrow, by our tests, and can be under half the real one."]}, "run_times": {"this_property": ["r²SCAN DFPT Raman tensors and χ⁽²⁾ with their ground state (12 atoms, 36 k-points, 175-point k-mesh for the density and further k-points of its own for the field's response): 1.9 min on 16 vCPUs (AMD EPYC).", "r²SCAN+rVV10 finite-difference Γ-point phonons with their ground state (12 atoms, 80 k-points): 55 s on 16 vCPUs (AMD EPYC).", "r²SCAN DFPT permittivity and Born charges with their ground state (12 atoms, 80 k-points, further k-points of its own for the field's response): 42 s on 16 vCPUs (AMD EPYC).", "Together these used 57 vCPU-minutes."]}}